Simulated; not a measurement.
{"title": "A matched pair for the selective deposition of Cu: Cu(hfac)₂, with no inhibitor, on Cu(111) and on SiOCH", "precursor": "Cu(hfac)₂ [bis(hexafluoroacetylacetonato)copper]", "co-reactant": "H₂ [hydrogen]", "series": ["Selective deposition: each precursor, with no inhibitor, on two surfaces. The first is bare Cu(111), and the second is methylated amorphous SiO₂ (a model of SiOCH), with 2.8 Si–CH₃ and 1.4 OH per nm²"], "method": "Plane-wave PAW DFT, on periodic slabs. Learned potentials quenched any glass and proposed the poses and paths, and r²SCAN+rVV10 refined the lowest, so it gives the structures, bond lengths and charges. The other functionals' energies are single points on those structures, with hybrids only where the slab has a gap. A lower pose or path may exist, and only a few sorts of first reaction were searched.", "known_errors": "Such calculations failed our test of whether they predict a measured selectivity. A kinetic rule, which we fixed beforehand, turned their energies into a call of growth on one surface, on the other, or with no selectivity. It was right for 22 of 50 published cases (44%), where always saying “no selectivity” is right for 25. Of the 25 selective cases it got 6 and had 3 backwards, and it called 9 of the other 25 selective. Where all the functionals agreed it was right for 19 of 38. On 24 further cases it got 11, as does that same guess. This tests the slabs, the energies and that rule together, and says nothing of any one energy's accuracy. The simpler comparisons of rates that are given here weren't tested themselves, and neither they nor the methods' agreement should be read as a forecast of whether or where a film grows. Each surface is one small, ideal patch, which is taken to stay as it is. A rate is that of the most reactive site that was found, however scarce, so a face with few such sites can seem as reactive as one with many. Steps, grain boundaries, dirt, later reactions, the precursor's decomposition in the gas and the growth of nuclei are left out, so a ratio of first steps' rates isn't a film's selectivity. This method's transition states missed our check against measurements: r²SCAN+rVV10 put 18 of 19, mostly of small molecules on silicon and metals, lower against the gas than experiments do, and was off by 0.38 eV on average (76% of their mean size, or 3.7 decades in a rate at 250 °C), and rev-vdW-DF2 by 0.30 eV (59%). A second check judged r²SCAN+rVV10's mean errors by pass marks that we fixed beforehand. Its measurements are mostly of small molecules, and its desorptions mostly of weakly bound ones, near 200 K. The 55 free-energy barriers to desorption from metals were 22% off, mostly too high, which passes, but is no better than guessing one value for all (rev-vdW-DF2 was 30% off, mostly too low, and misses). Without Au and Ag r²SCAN+rVV10's error is 32%, which would miss. The 31 on bare oxides and graphite were 18% off, which passes (rev-vdW-DF2 was 29% off, and misses). The 20 prefactors of desorption were 1.5 decades off, mostly too high, which only just passes, but is no better than guessing one value for all. The 16 free-energy barriers to a first reaction on metals were 26% off, mostly too low, which misses (rev-vdW-DF2 was 26% off, mostly too low, and misses). The 14 free-energy barriers to a layer's decomposition on metals were 51% off, mostly too high, which misses, and is no better than guessing one value for all (rev-vdW-DF2 was 50% off, and misses). The worst was four times too high, in a perfect layer that left its fragments no free site, and 3 more layers gave no value. The 10 chances that a precursor reacts at a collision were 4.2 decades off, too high in 8, which misses, and is no better than guessing one value for all (rev-vdW-DF2 was 4.0 decades off, too high in 8, and misses). About half of those references are our estimates from the dose that saturates a face, whereas the calculation is for its best site. The 12 chances that H₂ or CH₄ reacts at a collision with a metal were 1.6 decades off, too high in 12, which passes (rev-vdW-DF2 was 1.0 decades off, too high in 10, and passes). The 43 full layers' densities were 27% off, which misses. On metals the outcome was right for 42 of 43 molecules that react on heating, and 18 of 27 that leave whole, which misses. Another 5 of its slowest cases hadn't ended. No rate was checked for a precursor of Mo, Ru or Hf, on a native oxide, or for any precursor on a layer. The SiOCH slab may not be in its lowest form. ", "definitions": "Energies are electronic ones, in eV, with no zero-point term. A binding energy, a top and a reaction energy count from the surface and the molecule apart, and are negative where they lie lower. A reaction's top is its highest saddle, or what stands in for one, and its products may lie higher still. Its barrier is that top above the whole molecule's bound state, as it's given. No barrier was searched between that state and the gas or a path's start, so the desorption barrier is taken as the binding's size. A reaction's values are those of the site where its path was followed, and its product may lie lower at another. A table of the fastest reaction's rates takes each method's own fastest at each temperature. A star marks what is bound to the surface, and ·H a molecule or ligand that has taken up a hydrogen.", "rates": {"about": "Rates are by transition-state theory, from each named method's energies on r²SCAN+rVV10's structures, with a value for each temperature. The spread is the range of the methods' logarithms. rev-vdW-DF2 and optB88-vdW are close kin, so their agreement shows little. Gases are ideal, with their translation, rigid rotation, symmetry number and spin. Calculated vibrations are r²SCAN+rVV10's harmonic ones, of the whole molecule and of the surface's light atoms that it engages. A small imaginary one counts as real, and any under 50 cm⁻¹ is raised to that. Every site is taken to cover 0.2 nm², to match the calculated one, to ignore its neighbours and to trap each molecule that strikes it while it's empty. Desorption follows from that by detailed balance. “At once” marks a constant over kT/h, about 10¹³ s⁻¹, where this theory fails and no spread is given. A reaction's rate is how fast an unreacted site is converted for good, if that were its only reaction. A product can fall back until its by-product leaves, or until a further step uses it up, which is assumed to take a second. Only the time that a site spends unreacted is counted, so a rate can exceed that step's. An H atom that splits off an arriving molecule on a metal is assumed not to return. The rate includes the wait for a molecule, so it can't exceed the collisions, and methods that all reach that limit may still differ on the barrier. Tunnelling, other conformers and a weakly bound molecule's free gliding are left out, so the spread isn't the whole error. These are single steps on an ideal face, and not rates of growth.", "celsius": [150, 250, 350], "pressures_Pa": {"precursor": 10, "co-reactant": 100}}, "surfaces": {"Cu(111)": {"is": "bare Cu(111)", "work_function_eV": {"r²SCAN+rVV10": 4.94}}, "SiOCH": {"is": "methylated amorphous SiO₂ (a model of SiOCH), with 2.8 Si–CH₃ and 1.4 OH per nm²", "note": "This is one patch of 1.5 nm² of one glass, whose sites differ from each other and from other patches'. It has strained small rings, and hollows about 5 Å deep. Its methyls are all on top, where a real low-k film also has them inside, and often pores.", "slab's_band_edges_from_the_vacuum_eV": {"r²SCAN+rVV10": {"highest_filled": -7.73, "lowest_empty": -1.43}, "HSE06-D3(BJ)": {"highest_filled": -8.56, "lowest_empty": -1.24}}}}, "precursor_on_the_clean_surfaces": {"Cu(111)": {"cell": "1.48 nm², 108 atoms before the gas, 3×3 k-points and 570 eV", "doubts": ["Some of these results are doubtful; see the notes after them."], "whole_molecule": {"held_by": "4 bonds between its Cu and the face's Cu and 2 bonds between its O and the face's Cu", "shortest_distances_Å": {"its Cu to the face's Cu": 2.39, "its O to the face's Cu": 2.12}, "its_most_stretched_bond": "Cu–O, by 26%", "bader_charge_of_the_bound_molecule_e": -0.99, "binding_energy_eV": {"r²SCAN+rVV10": -1.92, "rev-vdW-DF2": -1.36, "optB88-vdW": -1.8, "spread": "0.56 eV (29%)"}, "vibrations": "calculated", "desorption": {"log10_prefactor_per_second_at_250_C": 16.6, "log10_rate_constant_per_second": {"r²SCAN+rVV10": [-5.7, -1.5], "rev-vdW-DF2": [0.9, 3.9, 5.9], "optB88-vdW": [-4.3, -0.3, 2.4]}}}, "fastest_reaction_by_r²SCAN+rVV10_at_250_C": {"equation": "Cu(hfac)₂ → Cu(hfac)* + hfac*", "doubts": ["Some of these results are doubtful; see the notes after them."], "sort": "scission of its Cu–hfac bond", "lengths_at_its_top_Å": {"Cu–O, parting": 2.48}, "bader_charge_of_the_gas's_atoms_at_its_end_e": -1.17, "barrier_eV": {"r²SCAN+rVV10": 0.06, "rev-vdW-DF2": 0.03, "optB88-vdW": 0.05, "spread": "0.03 eV"}, "top_eV": {"r²SCAN+rVV10": -1.86, "rev-vdW-DF2": -1.33, "optB88-vdW": -1.76, "spread": "0.53 eV (28%)"}, "reaction_energy_eV": {"r²SCAN+rVV10": -2.2, "rev-vdW-DF2": -1.67, "optB88-vdW": -2.03, "spread": "0.53 eV (24%)"}, "vibrations": "calculated", "log10_prefactor_per_second_at_250_C": 11.8, "notes_on_the_results": {"doubts": ["By r²SCAN+rVV10 at 250 °C its product mostly falls back, so its rate rests on the assumed further step, and would be higher if that is quicker, as when its parts move apart on the metal or one of them desorbs.", "Its reaction energy is that of a lower form of the product, to which no way was calculated."]}}, "log10_rate_of_the_fastest_reaction_per_site_per_second": {"r²SCAN+rVV10": [2.0, 1.0], "rev-vdW-DF2": [2.4, 1.5, -0.7], "optB88-vdW": [1.0, 0.6]}, "notes_on_the_results": {"doubts": ["The bound molecule has a bond far longer than in the gas (Cu–O, by 26%), so it's only loosely called whole.", "The lowest pose, at -2.16 eV in r²SCAN+rVV10, has one of the molecule's own bonds open. It isn't taken as the bound molecule, as a reaction's path opens such a bond on its way. That can be easy, and a molecule that settles in that pose is held more firmly, and may face higher barriers, than is given."]}}, "SiOCH": {"cell": "2.90 nm², 218 atoms before the gas, 1×1 k-points and 570 eV", "whole_molecule": {"held_by": "1 hydrogen bond between its O and the face's H", "shortest_distances_Å": {"its O to the face's H": 2.1}, "bader_charge_of_the_bound_molecule_e": -0.05, "binding_energy_eV": {"r²SCAN+rVV10": -1.28, "rev-vdW-DF2": -0.99, "optB88-vdW": -1.5, "HSE06-D3(BJ)": -1.15, "ωB97M-V": -1.34, "spread": "0.51 eV (40%)"}, "vibrations": "calculated", "desorption": {"log10_prefactor_per_second_at_250_C": 18.9, "log10_rate_constant_per_second": {"r²SCAN+rVV10": [4.8, 7.5, 9.3], "rev-vdW-DF2": [8.3, 10.3, 11.7], "optB88-vdW": [2.2, 5.4, 7.5], "HSE06-D3(BJ)": [6.3, 8.7, 10.3], "ωB97M-V": [4.1, 7.0, 8.9], "spread": [6.1, 4.9, 4.2]}}}, "fastest_reaction_by_r²SCAN+rVV10_at_250_C": {"equation": "O–H* + Cu(hfac)₂ → O–Cu(hfac)* + Hhfac", "sort": "exchange of its hfac with the face's O–H", "lengths_at_its_top_Å": {"O–H, parting": 2.44, "H–O, forming": 0.98, "Cu–O, forming": 1.81}, "barrier_eV": {"r²SCAN+rVV10": 1.28, "rev-vdW-DF2": 1.15, "optB88-vdW": 1.25, "HSE06-D3(BJ)": 1.19, "ωB97M-V": 1.26, "spread": "0.13 eV (10%)"}, "top_eV": {"r²SCAN+rVV10": 0.0, "rev-vdW-DF2": 0.16, "optB88-vdW": -0.25, "HSE06-D3(BJ)": 0.03, "ωB97M-V": -0.08, "spread": "0.41 eV"}, "reaction_energy_with_the_by_product_in_the_gas_eV": {"r²SCAN+rVV10": 0.43, "rev-vdW-DF2": 0.38, "optB88-vdW": 0.11, "HSE06-D3(BJ)": 0.37, "ωB97M-V": 0.37, "spread": "0.32 eV (74%)"}, "vibrations": "calculated", "log10_prefactor_per_second_at_250_C": 12.7}, "log10_rate_of_the_fastest_reaction_per_site_per_second": {"r²SCAN+rVV10": [-3.5, -3.3, -3.1], "rev-vdW-DF2": [-5.4, -4.8, -4.4], "optB88-vdW": [-2.3, -0.8, -1.1], "HSE06-D3(BJ)": [-3.9, -3.6, -3.4], "ωB97M-V": [-2.8, -2.5, -2.5], "spread": [3.1, 4.0, 3.3]}}}, "co_reactant_on_the_clean_surface": {"Cu(111)": {"cell": "0.88 nm², 64 atoms before the gas, 4×4 k-points and 510 eV", "whole_molecule": {"held_by": "no bond or hydrogen bond, going by distances", "shortest_distances_Å": {"its H to the face's Cu": 2.99}, "bader_charge_of_the_bound_molecule_e": -0.01, "binding_energy_eV": {"r²SCAN+rVV10": -0.04, "rev-vdW-DF2": -0.04, "optB88-vdW": -0.06, "spread": "0.02 eV"}, "vibrations": "calculated", "desorption": {"log10_prefactor_per_second_at_250_C": 11.4, "log10_rate_constant_per_second": {"r²SCAN+rVV10": [11.9, 11.8, 11.7], "rev-vdW-DF2": [12.0, 11.9, 11.8], "optB88-vdW": [11.8, 11.7, 11.6], "spread": [0.2, 0.2, 0.2]}}}, "fastest_reaction_by_r²SCAN+rVV10_at_250_C": {"equation": "H₂ → H* + H*", "doubts": ["Some of these results are doubtful; see the notes after them."], "sort": "scission of its H–H bond", "lengths_at_its_top_Å": {"H–H, parting": 0.91}, "bader_charge_of_the_gas's_atoms_at_its_end_e": -0.6, "barrier_eV": {"r²SCAN+rVV10": 0.37, "rev-vdW-DF2": 0.57, "optB88-vdW": 0.68, "spread": "0.31 eV (84%)"}, "top_eV": {"r²SCAN+rVV10": 0.33, "rev-vdW-DF2": 0.53, "optB88-vdW": 0.62, "spread": "0.29 eV (88%)"}, "reaction_energy_eV": {"r²SCAN+rVV10": -0.73, "rev-vdW-DF2": -0.38, "optB88-vdW": -0.28, "spread": "0.45 eV (62%)"}, "vibrations": "calculated", "log10_prefactor_per_second_at_250_C": 9.6, "notes_on_the_results": {"doubts": ["By r²SCAN+rVV10 at 250 °C its H could return within a second, so its rate holds only if that H is carried off.", "Its reaction energy is that of a lower form of the product, to which no way was calculated."]}}, "log10_rate_of_the_fastest_reaction_per_site_per_second": {"r²SCAN+rVV10": [0.7, 1.8], "rev-vdW-DF2": [-1.7, -0.6, 0.2], "optB88-vdW": [-2.8, -1.5, -0.6]}}}, "comparison": {"about": "These are calculated steps on ideal slabs, and no forecast of whether or where a film grows, even where the methods agree. A rule that we built on such steps called 22 of 50 published cases of selective deposition rightly (44%), where always saying “no selectivity” gets 25. What follows comes from the same states as the rates above. The precursor's uptake is how often an empty site gains it for at least a second. Where the bound molecule stays that long, every collision is assumed to count, less any that a calculated saddle before that state turns back. Otherwise it's the collisions times the chance of its likeliest reaction that leaves its central atom there. It has a range where a product can fall back or carry that atom off, or where the whole molecule, if it ignored its neighbours, would fill most sites but leaves within a second, as the further step that uses that state up takes a second or no time. Where r²SCAN+rVV10 has a by-product leave within that second, its calculated exit is the further step, and gives no range.", "log10_of_the_precursor's_uptake_on_Cu(111)_over_that_on_SiOCH": {"r²SCAN+rVV10": [7.5, 7.3, 6.6], "rev-vdW-DF2": [9.4, "6.6 to 8.8", "3.7 to 8.4"], "optB88-vdW": ["0.0 to 4.5", 4.8, "3.3 to 5.0"], "spread": [9.4, 4.0, 3.4]}, "at_250_C": "By r²SCAN+rVV10, on Cu(111) the precursor binds by 1.9 eV and stays, and is assumed to be taken up at every collision, which is an upper limit, as any barrier on its way in is left out. On Cu(111) its bound state already has a bond far longer than in the gas, and so is partly reacted. On SiOCH the precursor is taken up by reacting (O–H* + Cu(hfac)₂ → O–Cu(hfac)* + Hhfac), at about 10^-3 s⁻¹. Its calculated uptake is at least tenfold faster on Cu(111) by all 3 methods."}, "run_times": {"about": "Measured hours of all the calculations that this pair draws on, most of which other records share. A card is a GPU.", "programs": ["dft", "dft", "PET-MAD-S 1.6.0", "dft-python", "dft-python", "simple-dftd3 1.7"], "r²SCAN+rVV10": {"core_hours": 1829.38, "card_hours": 2.54}, "rev-vdW-DF2": {"core_hours": 104.49}, "optB88-vdW": {"core_hours": 93.61}, "HSE06-D3(BJ)": {"core_hours": 30.06, "card_hours": 0.01}, "ωB97M-V": {"core_hours": 121.24, "card_hours": 0.02}, "searches, and other runs": {"core_hours": 317.27, "card_hours": 0.06}}}